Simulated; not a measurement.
{"material": "Y(0001) on Sc-ended ScB₂(11−21) (aluminium diboride structure)", "family": "metal films on borides", "design": {"metal": "Y(0001)", "substrate": "ScB2(11-21):Sc"}, "interface": "Y(0001) on Sc-ended ScB₂(11−21) (aluminium diboride structure)", "metal_structure": "hcp", "model": "A clean film on a clean face, at 0 K. It is strained to a common cell with at least six of its atoms to a layer, and never to a smaller one or a multiple of that, even where the two lattices match, so it usually meets the face at many different sites. The work of adhesion is the work to part them, or twice the metal's surface energy if that is less. The contact angle follows from it by the Young–Dupré equation.", "method": "r²SCAN+rVV10 with PAW at 450 eV, in the DFT code. The learned potential PET-MAD searched for the face's reconstruction and the film's placing, and DFT relaxed the lowest that it found, with the ceramic's lower half held and the film's outer layers rigid. There is no dipole correction. Each material's crystal and surface energy, and an insulator's band edges, were calculated once beforehand, and aren't among this design's timed runs.", "check_against_measurements": {"summary": "The work of adhesion was compared with published wetting, mostly read at second hand (Samsonov 1973, Passerone 2006 and 2007, and others). Nearly all is of liquid drops, whose works were divided by 0.78, the median ratio of the liquids' measured tensions to the calculated surface energies. On 18 pairs, changes were 1.21 J/m² off, against 1.36 for predicting none. All 18 were calculated to wet fully, though 13 were measured at over 90°, perhaps on oxidised faces. Each value is then twice the metal's surface energy, whatever the substrate. With one disputed pair, Cu on TiB₂, the method is no better than predicting no change. The height is unchecked. Those pairs are all on TiB₂, ZrB₂ and HfB₂, so the other borides are unchecked, as are films of Sb, Bi and compounds.", "properties": {"work of adhesion": {"bar": "missed, with an error in a change of 1.21 J/m² where at most 0.45 was allowed, and 55% of signs right where 80% were needed", "least_change_taken_as_resolved": "1.3 J/m²"}}}, "warnings": ["This face's ending names its highest atoms, or an ionic crystal's highest cation, which needn't make up its whole outer plane."], "caution": "Some of these results are doubtful; see the notes after them.", "work_of_adhesion_J_per_m2": 2.27, "work_to_part_J_per_m2": 2.27, "work_to_part_before_sides_relax_J_per_m2": 2.83, "work_to_part_by_PET_MAD_J_per_m2": 1.77, "given_back_as_sides_relax_J_per_m2": {"film": 0.44, "ceramic": 0.12}, "contact_angle_degrees": 28, "metal_surface_energy_J_per_m2": 1.21, "ceramic_surface_energy_mean_of_both_faces_J_per_m2": 3.21, "first_layer_above_highest_ceramic_atom_angstrom": 1.96, "first_layer_to_nearest_ceramic_atom": {"Y–B": {"least_angstrom": 2.6, "mean_angstrom": 3.06, "film_atoms": 11, "film_atoms_near_the_least": 5, "near_means_within_angstrom": 0.35}, "Y–Sc": {"least_angstrom": 2.96, "mean_angstrom": 3.09, "film_atoms": 11, "film_atoms_near_the_least": 11, "near_means_within_angstrom": 0.35}}, "in_the_top_angstrom_of_a_cell_of_the_bare_face": "1 Sc and 2 B", "area_angstrom2": 125.7, "film_principal_strains": [0.0221, -0.0398], "angle_as_laid_between_film_shortest_in_plane_bond_and_face_shortest_repeat_degrees": 19.5, "k_mesh": [3, 2, 1], "crystals": ["ScB₂ is indexed in P6/mmm, with a = 3.139 Å, c = 3.518 Å, as DFT relaxed it. It started from the Crystallography Open Database's entry 1510831, which PET-MAD relaxed first."], "structure_relaxed_by_PET_MAD": {"cell_angstrom": [[-9.43, 0.0, 0.0], [-0.023, -13.328, 0.0], [0.0, 0.0, 29.337]], "elements": ["B", "B", "B", "B", "B", "B", "B", "B", "B", "B", "B", "B", "Sc", "Sc", "Sc", "Sc", "Sc", "Sc", "B", "B", "B", "B", "B", "B", "B", "B", "B", "B", "B", "B", "Sc", "Sc", "Sc", "Sc", "Sc", "Sc", "B", "B", "B", "B", "B", "B", "B", "B", "B", "B", "B", "B", "Sc", "Sc", "Sc", "Sc", "Sc", "Sc", "B", "B", "B", "B", "B", "B", "B", "B", "B", "B", "B", "B", "Sc", "Sc", "Sc", "Sc", "Sc", "Sc", "B", "B", "B", "B", "B", "B", "B", "B", "B", "B", "B", "B", "Sc", "Sc", "Sc", "Sc", "Sc", "Sc", "B", "B", "B", "B", "B", "B", "B", "B", "B", "B", "B", "B", "Sc", "Sc", "Sc", "Sc", "Sc", "Sc", "Y", "Y", "Y", "Y", "Y", "Y", "Y", "Y", "Y", "Y", "Y", "Y", "Y", "Y", "Y", "Y", "Y", "Y", "Y", "Y", "Y", "Y", "Y", "Y", "Y", "Y", "Y", "Y", "Y", "Y", "Y", "Y", "Y", "Y", "Y", "Y", "Y", "Y", "Y", "Y", "Y", "Y", "Y", "Y"], "positions_angstrom": [[-4.273, -8.731, 5.5], [-2.694, -4.288, 5.5], [-1.138, -13.174, 5.5], [-8.988, -8.731, 5.5], [-7.409, -4.288, 5.5], [-5.853, -13.174, 5.5], [-6.524, -5.542, 5.5], [-4.944, -1.1, 5.5], [-3.388, -9.985, 5.5], [-1.809, -5.542, 5.5], [-0.229, -1.1, 5.5], [-8.103, -9.985, 5.5], [-6.74, -8.084, 5.827], [-5.16, -3.641, 5.827], [-3.604, -12.526, 5.827], [-2.025, -8.084, 5.827], [-0.446, -3.641, 5.827], [-8.319, -12.526, 5.827], [-5.52, -6.129, 6.68], [-3.94, -1.686, 6.68], [-2.384, -10.571, 6.68], [-0.805, -6.129, 6.68], [-8.655, -1.686, 6.68], [-7.099, -10.571, 6.68], [-4.489, -7.588, 6.68], [-2.909, -3.146, 6.68], [-1.353, -12.031, 6.68], [-9.204, -7.588, 6.68], [-7.624, -3.146, 6.68], [-6.068, -12.031, 6.68], [-3.196, -5.583, 7.423], [-1.617, -1.14, 7.423], [-0.06, -10.025, 7.423], [-7.911, -5.583, 7.423], [-6.332, -1.14, 7.423], [-4.775, -10.025, 7.423], [-3.412, -7.968, 8.109], [-1.832, -3.525, 8.109], [-0.276, -12.41, 8.109], [-8.127, -7.968, 8.109], [-6.547, -3.525, 8.109], [-4.991, -12.41, 8.109], [-5.515, -4.987, 8.108], [-3.935, -0.544, 8.108], [-2.379, -9.43, 8.108], [-0.8, -4.987, 8.108], [-8.65, -0.544, 8.108], [-7.094, -9.43, 8.108], [-5.783, -7.41, 8.812], [-4.204, -2.967, 8.812], [-2.648, -11.852, 8.812], [-1.068, -7.41, 8.812], [-8.919, -2.967, 8.812], [-7.363, -11.852, 8.812], [-4.484, -5.389, 9.551], [-2.893, -0.936, 9.532], [-1.338, -9.826, 9.551], [-9.189, -5.38, 9.547], [-7.623, -0.938, 9.551], [-6.049, -9.816, 9.543], [-3.441, -6.861, 9.562], [-1.853, -2.418, 9.536], [-0.3, -11.302, 9.559], [-8.145, -6.857, 9.545], [-6.582, -2.41, 9.542], [-5.005, -11.294, 9.538], [-2.126, -4.834, 10.236], [-0.545, -0.384, 10.272], [-8.406, -9.264, 10.246], [-6.843, -4.819, 10.259], [-5.265, -0.374, 10.215], [-3.697, -9.267, 10.27], [-7.106, -7.229, 10.994], [-5.554, -2.779, 10.958], [-3.973, -11.678, 10.971], [-2.41, -7.233, 11.005], [-0.822, -2.798, 10.972], [-8.7, -11.672, 11.018], [-6.054, -8.717, 11.003], [-4.498, -4.283, 10.965], [-2.927, -13.163, 10.961], [-1.334, -8.725, 10.983], [-9.205, -4.284, 10.99], [-7.658, -13.167, 11.013], [-4.768, -6.688, 11.807], [-3.2, -2.25, 11.662], [-1.625, -11.137, 11.763], [-0.033, -6.683, 11.697], [-7.911, -2.241, 11.752], [-6.327, -11.114, 11.645], [-3.441, -4.669, 12.338], [-1.892, -0.281, 12.405], [-0.264, -9.11, 12.376], [-8.142, -4.697, 12.454], [-6.544, -0.209, 12.378], [-4.993, -9.146, 12.423], [-2.414, -6.089, 12.44], [-0.902, -1.7, 12.408], [-8.675, -10.524, 12.408], [-7.136, -6.09, 12.372], [-5.56, -1.628, 12.319], [-4.01, -10.548, 12.438], [-7.326, -8.503, 13.075], [-5.788, -3.974, 13.039], [-4.241, -12.977, 12.963], [-2.572, -8.541, 13.039], [-1.111, -4.104, 12.999], [-8.959, -12.978, 13.096], [-6.94, -6.075, 15.139], [-9.519, -9.877, 14.982], [-9.164, -13.194, 16.091], [-8.665, -16.532, 15.25], [-13.934, -8.525, 15.284], [-12.197, -11.579, 15.203], [-11.796, -15.081, 14.787], [-10.162, -6.59, 15.055], [-15.84, -11.26, 14.912], [-15.437, -14.571, 14.957], [-13.084, -18.528, 14.94], [-8.411, -5.522, 18.206], [-11.068, -7.978, 17.984], [-10.122, -11.352, 18.319], [-9.203, -15.263, 18.41], [-14.313, -6.625, 18.172], [-13.602, -10.347, 18.198], [-12.657, -13.926, 17.97], [-11.631, -17.542, 17.835], [-7.446, -8.999, 17.658], [-6.658, -12.776, 18.154], [-15.239, -16.577, 17.752], [-7.024, -7.055, 20.994], [-9.6, -9.479, 20.994], [-8.749, -13.113, 20.994], [-7.898, -16.748, 20.994], [-13.027, -8.267, 20.994], [-12.176, -11.902, 20.994], [-11.325, -15.537, 20.994], [-10.451, -5.844, 20.994], [-15.603, -10.69, 20.994], [-14.752, -14.325, 20.994], [-13.901, -17.96, 20.994], [-8.45, -5.44, 23.837], [-11.026, -7.863, 23.837], [-10.175, -11.498, 23.837], [-9.324, -15.133, 23.837], [-14.453, -6.652, 23.837], [-13.602, -10.286, 23.837], [-12.751, -13.921, 23.837], [-11.9, -17.556, 23.837], [-7.599, -9.075, 23.837], [-6.748, -12.71, 23.837], [-15.327, -16.344, 23.837]]}, "structure_relaxed_by_DFT": {"cell_angstrom": [[-9.43, 0.0, 0.0], [-0.023, -13.328, 0.0], [0.0, 0.0, 29.337]], "elements": ["B", "B", "B", "B", "B", "B", "B", "B", "B", "B", "B", "B", "Sc", "Sc", "Sc", "Sc", "Sc", "Sc", "B", "B", "B", "B", "B", "B", "B", "B", "B", "B", "B", "B", "Sc", "Sc", "Sc", "Sc", "Sc", "Sc", "B", "B", "B", "B", "B", "B", "B", "B", "B", "B", "B", "B", "Sc", "Sc", "Sc", "Sc", "Sc", "Sc", "B", "B", "B", "B", "B", "B", "B", "B", "B", "B", "B", "B", "Sc", "Sc", "Sc", "Sc", "Sc", "Sc", "B", "B", "B", "B", "B", "B", "B", "B", "B", "B", "B", "B", "Sc", "Sc", "Sc", "Sc", "Sc", "Sc", "B", "B", "B", "B", "B", "B", "B", "B", "B", "B", "B", "B", "Sc", "Sc", "Sc", "Sc", "Sc", "Sc", "Y", "Y", "Y", "Y", "Y", "Y", "Y", "Y", "Y", "Y", "Y", "Y", "Y", "Y", "Y", "Y", "Y", "Y", "Y", "Y", "Y", "Y", "Y", "Y", "Y", "Y", "Y", "Y", "Y", "Y", "Y", "Y", "Y", "Y", "Y", "Y", "Y", "Y", "Y", "Y", "Y", "Y", "Y", "Y"], "positions_angstrom": [[-4.273, -8.731, 5.5], [-2.694, -4.288, 5.5], [-1.138, -13.174, 5.5], [-8.988, -8.731, 5.5], [-7.409, -4.288, 5.5], [-5.853, -13.174, 5.5], [-6.524, -5.542, 5.5], [-4.944, -1.1, 5.5], [-3.388, -9.985, 5.5], [-1.809, -5.542, 5.5], [-0.229, -1.1, 5.5], [-8.103, -9.985, 5.5], [-6.74, -8.084, 5.827], [-5.16, -3.641, 5.827], [-3.604, -12.526, 5.827], [-2.025, -8.084, 5.827], [-0.446, -3.641, 5.827], [-8.319, -12.526, 5.827], [-5.52, -6.129, 6.68], [-3.94, -1.686, 6.68], [-2.384, -10.571, 6.68], [-0.805, -6.129, 6.68], [-8.655, -1.686, 6.68], [-7.099, -10.571, 6.68], [-4.489, -7.588, 6.68], [-2.909, -3.146, 6.68], [-1.353, -12.031, 6.68], [-9.204, -7.588, 6.68], [-7.624, -3.146, 6.68], [-6.068, -12.031, 6.68], [-3.196, -5.583, 7.423], [-1.617, -1.14, 7.423], [-0.06, -10.025, 7.423], [-7.911, -5.583, 7.423], [-6.332, -1.14, 7.423], [-4.775, -10.025, 7.423], [-3.412, -7.968, 8.109], [-1.832, -3.525, 8.109], [-0.276, -12.41, 8.109], [-8.127, -7.968, 8.109], [-6.547, -3.525, 8.109], [-4.991, -12.41, 8.109], [-5.515, -4.987, 8.108], [-3.935, -0.544, 8.108], [-2.379, -9.43, 8.108], [-0.8, -4.987, 8.108], [-8.65, -0.544, 8.108], [-7.094, -9.43, 8.108], [-5.783, -7.41, 8.812], [-4.204, -2.967, 8.812], [-2.648, -11.852, 8.812], [-1.068, -7.41, 8.812], [-8.919, -2.967, 8.812], [-7.363, -11.852, 8.812], [-4.486, -5.384, 9.534], [-2.896, -0.938, 9.528], [-1.344, -9.825, 9.538], [-9.19, -5.385, 9.542], [-7.624, -0.94, 9.544], [-6.053, -9.819, 9.529], [-3.442, -6.864, 9.552], [-1.853, -2.422, 9.533], [-0.304, -11.307, 9.55], [-8.147, -6.859, 9.531], [-6.579, -2.416, 9.523], [-5.009, -11.295, 9.53], [-2.126, -4.835, 10.238], [-0.538, -0.384, 10.286], [-8.403, -9.261, 10.246], [-6.843, -4.823, 10.258], [-5.261, -0.376, 10.216], [-3.695, -9.265, 10.269], [-7.092, -7.22, 10.978], [-5.545, -2.776, 10.949], [-3.958, -11.675, 10.97], [-2.393, -7.232, 11.005], [-0.816, -2.798, 10.972], [-8.682, -11.67, 11.012], [-6.045, -8.712, 10.986], [-4.488, -4.275, 10.954], [-2.915, -13.159, 10.957], [-1.329, -8.72, 10.98], [-9.194, -4.274, 10.996], [-7.64, -13.154, 11.009], [-4.758, -6.685, 11.793], [-3.193, -2.249, 11.688], [-1.602, -11.127, 11.741], [-0.016, -6.683, 11.716], [-7.892, -2.233, 11.737], [-6.313, -11.106, 11.658], [-3.444, -4.67, 12.306], [-1.887, -0.281, 12.369], [-0.265, -9.119, 12.346], [-8.134, -4.689, 12.442], [-6.524, -0.203, 12.348], [-4.991, -9.132, 12.387], [-2.41, -6.093, 12.42], [-0.908, -1.711, 12.372], [-8.663, -10.522, 12.366], [-7.128, -6.096, 12.338], [-5.557, -1.628, 12.288], [-4.011, -10.55, 12.436], [-7.293, -8.477, 13.048], [-5.73, -3.941, 13.024], [-4.198, -12.971, 12.954], [-2.556, -8.524, 13.044], [-1.092, -4.096, 13.0], [-8.917, -12.973, 13.142], [-7.12, -6.014, 15.032], [-9.391, -9.844, 14.91], [-9.076, -13.135, 16.148], [-8.672, -16.45, 15.222], [-13.964, -8.494, 15.247], [-12.139, -11.537, 15.222], [-11.68, -14.989, 14.751], [-10.299, -6.589, 14.994], [-15.778, -11.233, 14.865], [-15.379, -14.521, 14.899], [-13.147, -18.46, 14.857], [-8.404, -5.608, 18.169], [-11.074, -8.046, 17.841], [-10.115, -11.372, 18.296], [-9.176, -15.289, 18.374], [-14.3, -6.617, 18.124], [-13.585, -10.342, 18.168], [-12.59, -13.982, 17.897], [-11.535, -17.571, 17.646], [-7.401, -9.027, 17.627], [-6.573, -12.828, 18.122], [-15.22, -16.621, 17.631], [-7.009, -7.071, 20.92], [-9.585, -9.494, 20.92], [-8.734, -13.129, 20.92], [-7.883, -16.764, 20.92], [-13.012, -8.282, 20.92], [-12.161, -11.917, 20.92], [-11.31, -15.552, 20.92], [-10.436, -5.859, 20.92], [-15.588, -10.706, 20.92], [-14.737, -14.34, 20.92], [-13.886, -17.975, 20.92], [-8.435, -5.455, 23.762], [-11.011, -7.878, 23.762], [-10.16, -11.513, 23.762], [-9.309, -15.148, 23.762], [-14.438, -6.667, 23.762], [-13.587, -10.302, 23.762], [-12.736, -13.936, 23.762], [-11.885, -17.571, 23.762], [-7.584, -9.09, 23.762], [-6.733, -12.725, 23.762], [-15.312, -16.36, 23.762]]}, "notes_on_the_results": {"warnings": ["The first layer's atoms have moved sideways against one another by 0.7 Å in rms, so that layer has turned or rearranged under the rest of the film, and the results are for that structure. In PET-MAD this placing takes 1.77 J/m² to part, against a median of 1.77 for all 16."]}, "run_times": ["search of a film's placings with PET-MAD (152 atoms): 108 s on 16 vCPUs (AMD EPYC).", "r²SCAN+rVV10 relaxation of a slab, 5 runs (44 to 152 atoms): 20 to 845 s each on 16 vCPUs (AMD EPYC, Intel Xeon)."]}